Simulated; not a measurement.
{"material": "amorphous Si₁₇Te₈₃", "nominal_atomic_percent": {"Si": 17.0, "Te": 83.0}, "how_its_cells_were_made": "A learned potential (a NEP) cooled 6 melts of about 100 atoms (starting temperature 1200 K) at 0.7 K/ps, under 0.3 GPa, and another, PET-MAD, annealed them. VASP, in r²SCAN+rVV10 without spin, then relaxed each glass's atoms and volume at 0 K. The melts were cooled under a load, which was chosen to bring six trial glasses near their measured densities. So fast a quench leaves more disorder than a real glass has, and the composition may really crystallise or unmix.", "cell": "Number 6 of 6. One cell's values scatter about the glass's.", "atoms_in_the_cell": {"Si": 17, "Te": 83}, "structure": {"method": "A learned potential's quench, last relaxed in r²SCAN+rVV10 by our DFT code.", "cubic_cell_side_angstrom": 15.32, "positions_angstrom": {"Si": [[3.87, 7.25, 3.22], [1.25, 2.65, 14.94], [12.7, 5.8, 5.82], [14.14, 7.34, 12.36], [11.49, 2.88, 7.73], [14.49, 7.37, 8.74], [9.52, 0.43, 9.88], [7.84, 1.01, 13.13], [3.62, 5.11, 6.17], [5.18, 11.21, 2.48], [6.96, 8.41, 10.92], [6.88, 1.6, 1.38], [3.24, 14.08, 4.07], [10.51, 6.32, 13.08], [14.74, 12.03, 5.32], [13.08, 9.4, 6.09], [5.59, 10.0, 14.03]], "Te": [[13.56, 0.96, 0.63], [9.23, 2.39, 6.82], [12.97, 13.18, 8.46], [2.46, 5.11, 8.46], [15.15, 2.79, 12.87], [8.81, 6.89, 14.91], [2.0, 2.37, 11.12], [11.03, 6.15, 1.32], [12.21, 11.72, 5.57], [5.91, 6.08, 2.29], [4.31, 2.89, 12.76], [1.74, 6.02, 2.54], [6.87, 6.4, 12.54], [11.22, 9.54, 0.8], [6.02, 12.41, 9.63], [13.03, 13.03, 14.65], [7.6, 7.81, 3.57], [1.17, 8.83, 9.26], [12.52, 8.93, 8.51], [8.99, 7.92, 9.48], [2.42, 0.41, 15.17], [7.03, 5.8, 7.66], [0.35, 13.18, 7.35], [13.54, 12.09, 12.08], [7.48, 1.72, 10.7], [8.42, 2.56, 3.14], [8.65, 9.74, 7.34], [1.1, 0.09, 3.88], [13.45, 2.15, 6.25], [11.91, 7.8, 4.51], [11.61, 1.98, 10.1], [1.49, 8.06, 15.23], [11.35, 5.4, 7.94], [6.96, 10.58, 0.8], [4.99, 0.53, 4.64], [3.25, 11.63, 11.18], [3.59, 11.58, 13.91], [15.02, 3.16, 1.54], [7.44, 10.46, 12.33], [14.65, 6.38, 14.65], [15.1, 6.18, 6.58], [3.9, 7.57, 5.7], [9.89, 13.83, 11.46], [3.03, 12.25, 5.79], [3.23, 9.6, 2.47], [6.27, 14.5, 13.75], [10.54, 12.19, 0.05], [9.42, 5.13, 11.22], [0.06, 10.47, 15.28], [8.91, 11.8, 3.82], [5.77, 3.84, 6.15], [13.62, 14.55, 10.75], [13.63, 9.93, 2.03], [14.42, 5.6, 10.56], [7.39, 3.03, 14.63], [8.91, 14.65, 3.84], [15.24, 1.61, 8.8], [2.07, 3.94, 4.56], [9.22, 15.0, 7.46], [2.41, 14.4, 11.11], [2.19, 1.36, 7.21], [8.84, 6.43, 5.66], [3.18, 4.32, 14.87], [4.55, 2.07, 2.33], [0.41, 9.32, 11.88], [3.7, 13.15, 1.76], [4.36, 1.63, 8.97], [0.19, 9.61, 5.4], [4.49, 14.12, 8.04], [7.49, 14.49, 1.02], [4.79, 8.53, 9.69], [10.27, 0.42, 13.45], [4.63, 7.71, 13.8], [11.84, 8.37, 12.32], [4.46, 5.74, 10.21], [8.74, 12.06, 8.83], [11.63, 15.19, 2.88], [0.91, 14.25, 13.42], [12.41, 3.87, 4.23], [11.91, 4.68, 14.43], [6.3, 11.65, 4.71], [15.01, 13.19, 3.08], [10.72, 2.07, 1.48]]}}, "density": {"method": "The volume that VASP's r²SCAN+rVV10 gave after the learned potential's quench.", "known_error": "It was about 4% under the measured density in 32 chalcogenide glasses and films.", "g_per_cm3": 5.11}, "thermal_conductivity": {"method": "Calculated by the harmonic theory of Allen and Feldman, in r²SCAN+rVV10 without spin, by our plane-wave PAW DFT code. That relaxed the cell's atoms again at its volume, to 0.003 eV/Å, and found its force constants by perturbation theory, at 300 eV and Γ. They were interpolated to 4×4×4 wavevectors. The long-ranged forces of the Born charges are left out in this cell, where the filled and empty levels at that k-point, which may be a defect's, lie within 0.5 eV, and the levels there are smeared by 0.05 eV. A mode's diffusivity sums its couplings to the others by the heat flux, and we gave that sum's delta function a Gaussian's standard deviation of 0.28 meV, which is four spacings of the lower half of the modes. The modes have Bose–Einstein statistics, and the structure is frozen at every temperature. Anharmonicity, the long free paths of sound waves, any electrons' heat and a film's interfaces are left out.", "known_error": "It usually reads low, and it failed its check on changes. For about 35 chalcogenide glasses and films at room temperature, it gave a median of about 0.75 of the measured value, and 0.6 to 1.15 for eight in ten. Most bulk selenides read about 0.7, as did Ge₂Sb₂Te₅, the best-measured film, while one laboratory's films and two Te-rich glasses mostly read high. It followed the changes among bulk Ge–Ga–Se glasses, but among like tellurides it did worse than assuming none. Other temperatures are unchecked, and many such glasses soften or crystallise below 600 K.", "at_300_k_w_per_m_k": 0.116, "along_x_y_and_z_at_300_k_w_per_m_k": [0.117, 0.107, 0.126], "by_temperature_w_per_m_k": {"100 K": 0.11, "150 K": 0.114, "200 K": 0.115, "250 K": 0.116, "300 K": 0.116, "400 K": 0.117, "500 K": 0.117, "600 K": 0.117}}, "run_times": ["r²SCAN+rVV10 relaxation, perturbation theory and Allen–Feldman sums in our DFT code (100 atoms): 2,965 s on 16 vCPUs (AMD EPYC)."]}